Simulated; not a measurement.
{"formula": "Sr8AgZn2", "space_group": "Cm", "property": "plasma frequency and Fermi velocity", "method": {"name": "r²SCAN", "program": "The DFT code and BoltzTraP2 26.3.1", "known_error": "In our tests on 28 metals, its plasma frequencies missed the measured ones by 13% in the median and were mostly too high, most of all in the magnets Fe and FeSn, at 1.7 and 2.6 times the measured."}, "notes": ["BoltzTraP2 interpolated the bands from 979 irreducible k-points. The sums over the Fermi surface are at 300 K, without spin–orbit coupling. The plasma frequency is Drude's, unscreened. All electrons are taken to have one mean free path λ, which isn't calculated. Correlations that make electrons heavier are left out.", "These are the figures of the magnetic order that is given, and can change much with that order.", "The remaining notes are on the crystal's structure and ground state.", "r²SCAN can give a metal moments that are too large, or that the real one lacks, and can choose the wrong order."], "caution": "The crystal's structure or ground state is in some doubt; see the notes after the results.", "values": {"plasma_frequency_eV": 1.59, "rms_fermi_velocity_1e5_m_per_s": 2.27, "resistivity_times_mean_free_path_1e-16_ohm_m2": 48.1, "lowest_plasma_frequency_eV": 1.35, "highest_plasma_frequency_eV": 1.74, "resistivity_times_mean_free_path_along_best_axis_1e-16_ohm_m2": 40.5, "resistivity_times_mean_free_path_along_worst_axis_1e-16_ohm_m2": 63.5, "spin_polarisation_of_current_percent": 7}, "structure": {"cell": {"a": 9.843, "b": 14.219, "c": 7.158, "beta": 108.8}, "sites": [["Sr", "2a", 0, 0, 0], ["Sr", "2a", 0.2801, 0, 0.6159], ["Sr", "4b", 0.1373, 0.295, 0.798], ["Sr", "4b", 0.3483, 0.3679, 0.4054], ["Sr", "4b", 0.4315, 0.1347, 0.1869], ["Ag", "2a", 0.6455, 0, 0.0251], ["Zn", "4b", 0.1448, 0.1844, 0.3147]], "relaxed_in": "r²SCAN", "starting_structure": "a calculated one from the Alexandria database"}, "ground_state": {"method": "r²SCAN", "program": "dft", "energy_above_hull_meV_per_atom": 78, "magnetic_order": "ferromagnetic", "kind_of_order_is_decided_in_this_method": false}, "notes_on_the_results": {"notes": ["The plasma frequency is 1.74 eV along b, 1.67 at 13° from a and 1.35 at 13° from the normal to the ab plane, with a root mean square of 1.59.", "The resistivity times λ is 40.5 × 10⁻¹⁶ Ω m² along b, 45.7 at 13° from a and 63.5 at 13° from the normal to the ab plane, with a harmonic mean of 48.1.", "The mean plasma frequency is 1.16 eV for the majority spin and 1.09 eV for the minority spin, which add in squares. In these sums the two spins have 0.52 and 0.29 states per eV and atom, with root-mean-square velocities of 2.08 and 2.57 × 10⁵ m/s. With one relaxation time, the current's spin polarisation is 7%, in favour of the majority spin.", "The remaining notes are on the crystal's structure and ground state.", "The magnetic order is undecided, since no order with opposed spins was tried."]}, "run_times": {"this_property": ["r²SCAN single point with band energies, 8 runs (11 atoms, 200 k-points, spin-polarised): from 2.8 min (bands at 320 k-points) to 5.9 min (bands at 490 k-points) on 16 vCPUs, summing to 37 min.", "BoltzTraP2, band interpolation and Boltzmann transport, 4 runs (11 atoms, 15 bands): from 2 s (53 irreducible k-points) to 5 s (979 irreducible k-points) on 4 vCPUs (AMD EPYC), summing to 12 s.", "Together these used 9.9 vCPU-hours."]}}